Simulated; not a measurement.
{"formula": "Rb2SiAs2", "space_group": "Ibam", "property": "Raman spectrum", "method": {"name": "harmonic modes at Γ, from force constants by displacements in r²SCAN+rVV10, and Born charges and Raman tensors by perturbation theory in r²SCAN, with Placzek's formula for a powder's areas at 532 nm and 300 K, off resonance", "program": "The DFT code, with our own scripts for the modes, their symmetries and their areas", "known_error": "In our tests on 40 insulators, half of 110 measured Raman lines were met within 1.4%, and nine in ten within 7%; the line of largest area was the one that is measured strongest in 8 of 10 crystals (whose spectra we took from memory), and no efficiency was set against a measured one."}, "notes": ["Strongest means of largest area. Widths aren't calculated, and a narrow line may stand taller.", "Only a few kinds of bond are examined in naming a mode's motion, so it may also stretch others.", "The remaining notes are on the crystal's structure and ground state.", "The gap in r²SCAN+rVV10 is typically 20 to 30% too narrow, by our tests."], "caution": "Some of these results are doubtful; see the notes after them.", "structure": {"cell": {"a": 7.221, "b": 13.758, "c": 6.374}, "sites": [["Rb", "8j", 0.1618, 0.3549, 0], ["Si", "4a", 0, 0, 0.25], ["As", "8j", 0.162, 0.0966, 0]], "relaxed_in": "r²SCAN+rVV10", "starting_structure": "a calculated one from the Materials Project"}, "values": {"lines_allowed_by_symmetry": 15, "strongest_line_cm-1": 61, "strongest_line_percent_of_area": 29, "strongest_line_efficiency_1e-9_per_cm_per_sr": 700, "total_efficiency_1e-9_per_cm_per_sr": 2400, "lines": [{"frequency_cm-1": 58, "symmetry": "B3g", "area_percent_of_strongest": 4, "kinetic_energy_and_motion": "Rb 99%"}, {"frequency_cm-1": 59, "symmetry": "B1g", "area_percent_of_strongest": "<1", "kinetic_energy_and_motion": "Rb 59%, As 40%"}, {"frequency_cm-1": 61, "symmetry": "Ag", "area_percent_of_strongest": 100, "kinetic_energy_and_motion": "Rb 67%, As 33%"}, {"frequency_cm-1": 72, "symmetry": "B1g", "area_percent_of_strongest": "<1", "kinetic_energy_and_motion": "Rb 57%, As 43%"}, {"frequency_cm-1": 76, "symmetry": "B2g", "area_percent_of_strongest": "<1", "kinetic_energy_and_motion": "Rb 99%"}, {"frequency_cm-1": 86, "symmetry": "B1g", "area_percent_of_strongest": "<1", "kinetic_energy_and_motion": "Rb 82%, As 17%"}, {"frequency_cm-1": 86, "symmetry": "Ag", "area_percent_of_strongest": 44, "kinetic_energy_and_motion": "Rb 74%, As 26%"}, {"frequency_cm-1": 101, "symmetry": "Ag", "area_percent_of_strongest": 84, "kinetic_energy_and_motion": "Rb 59%, As 41%"}, {"frequency_cm-1": 135, "symmetry": "B3g", "area_percent_of_strongest": 16, "kinetic_energy_and_motion": "As 84%"}, {"frequency_cm-1": 135, "symmetry": "B2g", "area_percent_of_strongest": 4, "kinetic_energy_and_motion": "As 82%, Si 17%"}, {"frequency_cm-1": 190, "symmetry": "B1g", "area_percent_of_strongest": "<1", "kinetic_energy_and_motion": "As 90%"}, {"frequency_cm-1": 221, "symmetry": "Ag", "area_percent_of_strongest": 64, "kinetic_energy_and_motion": "As 100%"}, {"frequency_cm-1": 321, "symmetry": "B2g", "area_percent_of_strongest": "<1", "kinetic_energy_and_motion": "Si 83%, As 17%; stretches Si–As"}, {"frequency_cm-1": 323, "symmetry": "B3g", "area_percent_of_strongest": 5, "kinetic_energy_and_motion": "Si 85%; stretches Si–As"}, {"frequency_cm-1": 415, "symmetry": "B1g", "area_percent_of_strongest": 24, "kinetic_energy_and_motion": "Si 91%; stretches Si–As"}], "optical_modes_by_where_symmetry_allows_them": {"Raman": "4Ag + 5B1g + 3B2g + 3B3g", "infrared": "2B1u + 4B2u + 4B3u", "neither Raman nor infrared": "2Au"}, "mean_electronic_permittivity": 5.48}, "ground_state": {"method": "r²SCAN+rVV10", "program": "dft", "energy_above_hull_meV_per_atom": 0, "magnetic_order": "none"}, "notes_on_the_results": {"notes": ["The line at 101 cm⁻¹ is 84% as strong as the strongest, so a small error could make them change places.", "In the vibration at 61 cm⁻¹, with the largest move of an atom taken as 0.1 Å, the first-order changes of length include −0.03 to +0.04 Å for Rb–As (3.50 to 3.67 Å long, and changing most at 3.67).", "With a least direct gap of only 1.82 eV in r²SCAN+rVV10, the Raman strengths are rough, and in our test a gap of 1.2 eV gave ZnO the wrong strongest line. They grow fast as a gap narrows, so any error in the gap shows in them, and a laser of 2.33 eV that is near the real gap, or above it, gives other strengths, by resonance.", "In its harmonic spectrum, by frozen waves, a mode at Γ or on the zone's boundary is too soft, beside the calculation's noise, to be sure of its frequency or that it's real."]}, "run_times": {"this_property": ["r²SCAN+rVV10 finite-difference Γ-point phonons with their ground state (10 atoms, 48 k-points): 43 s on 16 vCPUs (AMD EPYC).", "r²SCAN DFPT permittivity and Born charges with their ground state (10 atoms, 48 k-points, further k-points of its own for the field's response): 40 s on 16 vCPUs (AMD EPYC).", "r²SCAN DFPT Raman tensors and χ⁽²⁾ with their ground state (10 atoms, 4×4×4 k-mesh, 6×6×6 k-mesh for the density and further k-points of its own for the field's response): 5.0 min on 16 vCPUs (Intel Xeon).", "Together these used 1.7 vCPU-hours."]}}